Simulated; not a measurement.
{"formula": "Cu2PtBr6", "space_group": "R-3", "property": "one free layer's structure and bands, and the energy to peel it off the crystal", "method": {"name": "r²SCAN+rVV10, with HSE06 for the gap that is marked so", "program": "dft", "known_error": "In our tests its exfoliation energies lay within the wide scatter of measurements for three crystals and 35% under the one measurement for a fourth, the gaps of 11 monolayers were on average a fifth narrower than tunnelling spectra give on a substrate (which itself narrows them), and the ionisation energies of three dichalcogenides were within 0.15 eV of the usual values on a substrate, so that with the narrow gaps their affinities came out 0.4 to 0.6 eV too large, while wide-gap BN's ionisation energy was 1.5 eV too small. Those tests were all without HSE06."}, "notes": ["Here k is in the reciprocal vectors of the layer's cell.", "The layer's other figures leave out spin–orbit coupling.", "The shortest contact between the crystal's layers is Br–Br.", "The layer was relaxed with about 14 Å of vacuum between its images, keeping its symmetry, and wasn't tested for distortions or unstable vibrations. Its cell is converged to about 0.3% by its stress, with any steps made between relaxations in fixed cells.", "The space group and the ground state are the bulk crystal's, as are the sizes of the errors in the later notes, though their warnings about the method hold for the layer too.", "The remaining notes are on the crystal's structure and ground state.", "r²SCAN binds monovalent Cu in halides too weakly against divalent Cu and the metal, by 0.3 to 0.5 eV for each Cu atom in our tests against measurement. So it makes the real CuCl, CuBr and CuI unstable, and halides with less Cu too stable.", "r²SCAN+rVV10 puts Cu's and Ag's filled d levels too high, so such a compound's gap is typically 1 to 2 eV too narrow, and can close."], "caution": "Some of these results are doubtful; see the notes after them.", "structure": {"free_layer": {"layer_group_in_its_standard_setting": "p-3", "cell": {"a": 6.53, "b": 6.53, "gamma": 120.0}, "columns": ["element", "x", "y", "height_Å"], "atoms": [["Cu", 0.3333, 0.6667, -1.093], ["Cu", 0.6667, 0.3333, 1.093], ["Pt", 0.0, 0.0, 0.0], ["Br", 0.3177, 0.3047, -1.464], ["Br", 0.6953, 0.013, -1.464], ["Br", 0.987, 0.6823, -1.464], ["Br", 0.013, 0.3177, 1.464], ["Br", 0.3047, 0.987, 1.464], ["Br", 0.6823, 0.6953, 1.464]], "relaxed_in": "r²SCAN+rVV10"}, "bulk_crystal": {"cell": {"a": 6.51, "c": 18.183}, "sites": [["Cu", "6c", 0, 0, 0.2639], ["Pt", "3a", 0, 0, 0], ["Br", "18f", 0.0192, 0.3218, 0.0805]], "relaxed_in": "r²SCAN+rVV10", "starting_structure": "a calculated one, made by putting other elements into a structure from the Materials Project or the Crystallography Open Database and relaxing it with the learned potential PET-OMat"}}, "values": {"exfoliation_energy_meV_per_Å2": 17.6, "exfoliation_energy_meV_per_atom": 72, "layer_band_gap_eV": 0.95, "layer_gap_is_direct": null, "layer_least_direct_gap_eV": 1.05, "layer_least_direct_gap_at": "a point 0.8 of the way from Γ to K", "layer_band_gap_hse06_eV": 1.83, "layer_band_gap_with_spin_orbit_eV": 0.96, "layer_ionisation_energy_eV": 6.07, "layer_electron_affinity_eV": 5.11, "layer_magnetic_order": "none", "layer_thickness_between_outermost_nuclei_Å": 2.93, "layer_strain_when_freed_percent": 0.3, "layer_spacing_in_the_crystal_Å": 6.06, "shortest_contact_between_layers_Å": 3.8}, "ground_state": {"method": "r²SCAN+rVV10", "program": "dft", "energy_above_hull_meV_per_atom": 8, "magnetic_order": "none"}, "notes_on_the_results": {"notes": ["The layer's gap comes out indirect, with its valence top at a point 0.1 of the way from Γ to M and its conduction bottom at a point near k = (0.15, 0.3), but by under 0.1 eV, too little for the method to settle.", "In HSE06, by the DFT code, at the same positions and without spin–orbit coupling, the layer's gap is 1.83 eV, indirect by 0.19 eV. The crystal's gap in HSE06 is 1.62 eV.", "In the DFT code's r²SCAN+rVV10, the layer's gap is 0.96 eV with spin–orbit coupling and 0.95 eV without."]}, "run_times": {"this_property": ["r²SCAN+rVV10 single point, 8 runs (9 atoms): from 12 s (25 k-points, cell with vacuum) to 29 s (150 k-points) on 4 vCPUs, summing to 2.3 min.", "r²SCAN+rVV10 single point (9 atoms, 150 k-points): 7 s on 16 vCPUs (AMD EPYC).", "r²SCAN+rVV10 relaxation in a fixed cell, 3 runs (9 atoms, 25 k-points, cell with vacuum): from 7 s (4 steps) to 14 s (5 steps) on 16 vCPUs, summing to 30 s.", "r²SCAN+rVV10 single point with band energies, 4 runs (9 atoms, 25 k-points, cell with vacuum): from 11 s to 24 s (both of those: bands at 65 k-points) on 16 vCPUs (AMD EPYC), summing to 58 s.", "HSE06 single point with band energies (9 atoms, 32 k-points, bands at 6 k-points, cell with vacuum): 20 s on 32 vCPUs (AMD EPYC).", "HSE06 single point with band energies (9 atoms, 4×4×4 k-mesh, bands at 4 k-points): 21 s on 16 vCPUs (AMD EPYC).", "r²SCAN+rVV10+SOC single point with band energies (9 atoms, 32 k-points, bands at 12 k-points, cell with vacuum): 11 s on 16 vCPUs (AMD EPYC).", "Together these used 54 vCPU-minutes."]}}